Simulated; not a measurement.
{"formula": "MnTi2Te6", "space_group": "C2/m", "property": "magnetic ground state among collinear orders", "method": {"name": "r²SCAN+rVV10", "program": "dft", "known_error": "On metals of V to Ni other than oxides and halides in our tests, it told rightly whether a magnet has a net moment or is an antiferromagnet in 82 of 96, made strong magnets' net moments 14% too large on average, and gave moments to 13 of 22 that have no magnetic order. Its competing phases and elements may have used any of our builds. Put on one zero, their energies agreed within 0.13 meV per atom in nine of ten, but about one magnetic run in fifty ended in another state."}, "notes": ["The moments are spins alone, and a site's is that within a sphere whose radius is about 0.4 of its atom's shortest bond.", "A label such as Te1 counts that element's sites, in the structure's order.", "The values with spin–orbit coupling rest on a further run, with no atom moved and the spins started along c. All the others leave it out.", "The polarisation is averaged over about 0.1 eV.", "Moments that are too large can reverse the polarisation's sign, as they do in iron.", "In our tests, without rVV10, r²SCAN made most magnetic metals' net moments too large, a few by over half. A weak moment can be several times too large, and even a large one may not be real."], "caution": "Some of these results are doubtful; see the notes after them.", "values": {"magnetic_order": "ferromagnetic", "kind_of_order_is_decided_in_this_method": true, "net_moment_μB_per_formula_unit": 3.47, "magnetisation_T": 0.17, "site_moments_μB": {"Mn": 3.65, "Ti": 0.17, "Te1": -0.08, "Te3": -0.12}, "spin_polarisation_at_fermi_level_percent": 51, "with_spin_orbit": {"sizes_of_spin_moments_μB": {"Mn": 3.67, "Ti": 0.18}, "net_spin_moment_μB_per_formula_unit": 3.53}, "without_it_on_the_same_k_points": {"sizes_of_spin_moments_μB": {"Mn": 3.64, "Ti": 0.16}, "net_spin_moment_μB_per_formula_unit": 3.43}, "list_of_orders": [{"order": "parallel spins", "energy_meV_per_magnetic_atom": 0}, {"order": "spins opposed in none of the Mn–Mn pairs at 3.84 Å, none at 7.47 Å and all at 9.22 Å", "energy_meV_per_magnetic_atom": 7.1}, {"order": "spins opposed in none of the Mn–Mn pairs at 3.84 Å, all at 7.47 Å and all at 9.22 Å", "energy_meV_per_magnetic_atom": 35}, {"order": "spins opposed in half of the Mn–Mn pairs at 3.84 Å, 1/4 at 7.47 Å and none at 9.22 Å", "energy_meV_per_magnetic_atom": 40}, {"order": "spins opposed in all of the Mn–Mn pairs at 3.84 Å, half at 7.47 Å and none at 9.22 Å", "energy_meV_per_magnetic_atom": 47}]}, "structure": {"cell": {"a": 14.449, "b": 3.832, "c": 9.23, "beta": 107.03}, "sites": [["Mn", "2a", 0, 0, 0], ["Ti", "4i", 0.329, 0, 0.6628], ["Te", "4i", 0.0279, 0, 0.3038], ["Te", "4i", 0.3119, 0, 0.3571], ["Te", "4i", 0.3607, 0, 0.9711]], "relaxed_in": "r²SCAN+rVV10", "starting_structure": "a calculated one from the Alexandria database"}, "ground_state": {"method": "r²SCAN+rVV10", "program": "dft", "energy_above_hull_meV_per_atom": 18}, "notes_on_the_results": {"notes": ["By their coarse meshes of k-points, the list's energies can be several meV off.", "This is the lowest state found from 11 collinear starts. The list's distances and energies, per Mn, are from rougher runs with fewer k-points, on the structure relaxed from parallel spins. With the two compared states relaxed and with the full k-points, the best other state lies 8.0 meV per Mn higher. The list leaves out further states, from +48 up."]}}